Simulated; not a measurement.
{"formula": "Bi2Sn6Se9", "space_group": "Cmcm", "property": "effective masses", "method": {"name": "HSE06 without spin–orbit coupling or phonons, as the bare bands' conductivity masses, averaged over each edge's carriers at 300 K", "program": "dft", "known_error": "Our tests don't cover masses that fail their checks, or that are from a gap under 0.1 eV."}, "notes": ["Coordinates of k are in the reciprocal axes of the conventional cell.", "The remaining notes are on the crystal's structure and ground state.", "Without spin–orbit coupling, the gap in r²SCAN+rVV10 of a compound of Pb, Bi or Po can be far wider than the real one, as it is in PbTe and Bi₂Te₃.", "With spin–orbit coupling a gap in r²SCAN+rVV10 is usually too narrow, so it needn't be nearer the real one than the gap without."], "caution": "Some of these results are doubtful; see the notes after them.", "structure": {"cell": {"a": 4.186, "b": 13.859, "c": 32.403}, "sites": [["Bi", "8f", 0, 0.4548, 0.117], ["Sn", "4a", 0, 0, 0], ["Sn", "4c", 0, 0.9168, 0.25], ["Sn", "8f", 0, 0.1755, 0.1745], ["Sn", "8f", 0, 0.2679, 0.5586], ["Se", "4c", 0, 0.276, 0.25], ["Se", "8f", 0, 0.0883, 0.0844], ["Se", "8f", 0, 0.1815, 0.641], ["Se", "8f", 0, 0.3628, 0.0291], ["Se", "8f", 0, 0.46, 0.6954]], "relaxed_in": "r²SCAN+rVV10", "starting_structure": "a calculated one from the Open Quantum Materials Database"}, "values": {"electron_mass_mₑ": null, "hole_mass_mₑ": null}, "ground_state": {"method": "r²SCAN+rVV10", "program": "dft", "energy_above_hull_meV_per_atom": 34, "magnetic_order": "none"}, "notes_on_the_results": {"notes": ["Electrons at 300 K, from the DFT code's levels in HSE06, without spin–orbit coupling, for which this cell needs more memory than its runs were given. The sums are on a k-mesh of 6,048 points, calculated only where there are carriers. HSE06's levels were found at 19 distinct points, and give a gap of 0.35 eV. The electrons lie in one valley at the zone-boundary point k = (0, 1, 0). Another minimum is 0.22 eV further from the gap, in two valleys at the zone-boundary point k = (0.5, 0.5, 0).", "Over all their valleys, the conductivity mass is 0.10 mₑ along b, 0.12 along a and 6.14 along c, with a harmonic mean of 0.17. The density-of-states mass is 0.29 mₑ, and so the complexity factor is 2.3, which is that mass over the conductivity mass's harmonic mean in all three directions, both unrounded, to the power 3/2. Somewhere among the calculated states within 0.1 eV of the edge, the band meets the next. At the centre of the edge's valley, the two are 0.02 eV apart.", "The least direct gap is only 0.35 eV. Light masses often go nearly as that gap, and then share HSE06's error in it. Their mean at 300 K can be well above the mass at the edge itself.", "The electrons' figures aren't settled, and so give no value, since spin–orbit coupling may change them.", "Holes at 300 K, from the DFT code's levels in HSE06, without spin–orbit coupling, for which this cell needs more memory than its runs were given. The sums are on a k-mesh of 7,776 points, calculated only where there are carriers. HSE06's levels were found at 75 distinct points, and give a gap of 0.35 eV. Of the holes, 96% lie in one valley at the zone-boundary point k = (0, 1, 0) and 4% in one valley at Γ, 0.10 eV further from the gap.", "Over all their valleys, the conductivity mass is 0.15 mₑ along a, 0.31 along b and 0.84 along c, with a harmonic mean of 0.27. The density-of-states mass is 0.31 mₑ, and so the complexity factor is 1.2, which is that mass over the conductivity mass's harmonic mean in all three directions, both unrounded, to the power 3/2. Somewhere among the calculated states within 0.1 eV of the edge and the valleys within 0.2 eV, the band meets the next. At the centre of the edge's valley, the two are 0.11 eV apart.", "HSE06 can misplace one valley against another by 0.1 eV. The assured values, the least that such an error leaves, are 0.30 mₑ for the density-of-states mass and 1.2 for the complexity factor, with no valley beyond 0.2 eV moved towards the edge. Within such an error, in any valley, the conductivity mass is about 0.27 to 0.36 mₑ as the harmonic mean, 0.15 to 0.25 in the lightest direction and 0.48 to 0.88 in the heaviest.", "The holes' figures aren't settled, and so give no value, since spin–orbit coupling may change them.", "Spin–orbit coupling, which is left out, takes much of r²SCAN's gap, so the real masses may be far from these, and even several times lighter."]}, "run_times": {"this_property": ["HSE06 single point with band energies, 19 runs (34 atoms, 12 k-points): from 5.3 min (bands at 3 k-points) to 25 min (bands at 7 k-points) on 32 vCPUs, summing to 4.1 h.", "r²SCAN single point with band energies, 23 runs (34 atoms, 15 k-points): from 16 s (bands at 19 k-points) to 46 s (bands at 30 k-points) on 32 vCPUs, summing to 11 min.", "r²SCAN+SOC single point with band energies, 6 runs (34 atoms, 15 k-points): from 4.8 min (bands at 13 k-points) to 13 min (bands at 12 k-points) on 32 vCPUs, summing to 48 min.", "The DFT code, check of an input that wasn't run, unfinished, 2 runs: 64 to 84 s each on 32 vCPUs (AMD EPYC).", "Together these used 163 vCPU-hours."]}}